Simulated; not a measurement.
{"reaction": "[Ba(OtBu)2]2 → 2 Ba(OtBu)2", "what": "Splitting the dimer of bis(tert-butoxo)barium, in the gas", "ligands": {"OtBu": "tert-butoxo"}, "about": "Each species is calculated as one uncharged molecule in vacuum, in its lowest form found, whatever its form in a real solid, liquid or vapour. Molecules are chosen to fill series, and some have never been made.", "series": ["Splitting the dimer of M(OtBu)2, in the gas", "Splitting the dimer of BaZ2, in the gas"], "method": {"program": "The DFT code, in Gaussian basis sets, with all electrons and scalar relativity (X2C).", "structures": "Shapes, conformers and spins were searched with the learned potential OrbMol-v2. The lowest few of each spin were then relaxed in PBE0-D3(BJ), which also gave the harmonic vibrations. That used x2c-TZVPPall on C and H, and the energies' basis on other atoms.", "energies": "Single points on those structures, each with a search for lower electronic states, in x2c-TZVPPall (quadruple zeta from K on) with added diffuse functions, and with no counterpoise correction. Open shells are unrestricted, and so is a singlet where that lowers it. Each species has the spin that is lowest in ωB97M-V, which is the main method. ωB97M(2) is a double hybrid.", "thermal_terms": "An ideal gas at 1 bar, of rigid rotors with PBE0-D3(BJ)'s unscaled harmonic vibrations. The entropy of modes under about 100 cm⁻¹ is damped by Grimme's formula. Only one conformer counts, so entropies and free energies of floppy molecules are rough. All the methods share these terms, and the spin–orbit shift.", "charges_and_bond_orders": "Intrinsic charges and spin populations come from the DFT code's own form of intrinsic atomic orbitals, and bond orders are Wiberg–Mayer indices in similar orbitals.", "spin_orbit_coupling": "Its shift is that of self-consistent two-component PBE0, in a triple-zeta basis with spin–orbit core potentials on heavy atoms. A light degenerate radical has its first-order lowering instead, and a free F, Cl or Br atom has its hydride's shift plus that lowering (an atom's from the DFT code's built-in PBE atom)."}, "check_against_measurements": "This reaction counts as unchecked, as the check had too few cases like it. On 20 measured enthalpies of splitting dimers (halides of Li, Na, K, Al, Ga, In, Sn and Fe, and Al2Me6), ωB97M-V is off by a mean of 5 kJ/mol (3.1%), and passes the marks that were set beforehand.", "check_of_the_search": "Of 139 random reactions that were searched again, with 2.5 times the effort and other random starts, 0 of 263 species and 2 of 32 saddles came out over 4 kJ/mol lower. The largest fall in a barrier was 41 kJ/mol (13%). The reaction enthalpies moved by a mean of 0.1 kJ/mol (0.04%). That leaves out 1 whose repeat hadn't ended.", "products_less_reactants": {"enthalpy_at_298_K_kJ_per_mol": {"ωB97M-V": 231.1, "PBE0-D3(BJ)": 210.8, "r²SCAN-D4": 212.5, "ωB97M(2)": 227.0}, "agreement": "The 4 values agree on its sign. They span 20 kJ/mol, or 9% of ωB97M-V's.", "its_parts_kJ_per_mol": {"ωB97M-V electronic energy": 234.3, "spin–orbit shift": 0.0, "PBE0-D3(BJ) zero-point energy": -2.1, "heating to 298 K": -1.1}, "PBE0-D3(BJ)_entropy_at_298_K_J_per_mol_K": 245, "ωB97M-V_Gibbs_energy_at_1_bar_kJ_per_mol": {"298 K": 158, "500 K": 106, "700 K": 54}, "D3(BJ)_dispersion's_part_of_PBE0's_value_kJ_per_mol": 46.6}, "ceilings_on_the_rate": {"method": "A rough ceiling, as no path was searched: the equilibrium constant, times the rate at which the two products would rejoin if every collision of hard spheres 5 Å across did so, and at most kT/h. A barrier to rejoining, a change of spin or the need to line up makes the real rate lower, perhaps by powers of ten. It's the forward rate alone, in the high-pressure limit, so a small molecule at a reactor's pressure can be far slower, and a surface far faster. The rates aren't checked against measurements, and an error of 10 kJ/mol changes one 8-fold at 300 °C. The methods share their entropies, whose error can be tenfold too, and isn't in the spread.", "200 °C": {"log10_of_the_rate_per_s": {"ωB97M-V": -3.2, "PBE0-D3(BJ)": -1.0, "r²SCAN-D4": -1.2, "ωB97M(2)": -2.8}, "spread_across_methods_in_powers_of_ten": 2.2, "in_ωB97M-V": {"set_by": "the products' parting", "ΔH_kJ_per_mol": 228, "log10_of_the_prefactor_of_exp(−ΔH/RT)_per_s": 22.0}}, "300 °C": {"log10_of_the_rate_per_s": {"ωB97M-V": 1.2, "PBE0-D3(BJ)": 3.1, "r²SCAN-D4": 2.9, "ωB97M(2)": 1.6}, "spread_across_methods_in_powers_of_ten": 1.8, "in_ωB97M-V": {"set_by": "the products' parting", "ΔH_kJ_per_mol": 227, "log10_of_the_prefactor_of_exp(−ΔH/RT)_per_s": 21.9}}, "400 °C": {"log10_of_the_rate_per_s": {"ωB97M-V": 4.4, "PBE0-D3(BJ)": 5.9, "r²SCAN-D4": 5.8, "ωB97M(2)": 4.7}, "spread_across_methods_in_powers_of_ten": 1.6, "in_ωB97M-V": {"set_by": "the products' parting", "ΔH_kJ_per_mol": 225, "log10_of_the_prefactor_of_exp(−ΔH/RT)_per_s": 21.8}}}, "species": [{"species": "[Ba(OtBu)2]2", "name": "bis(tert-butoxo)barium dimer", "formula": "C16H36Ba2O4", "spin": "singlet", "starts_relaxed": {"by the learned potential": 88, "by DFT, until clearly higher": 4}, "in_PBE0-D3(BJ)": {"bonds_to_the_centre": [{"ligand": "OtBu", "count": 1, "distances_Å": {"Ba–O": 2.305}, "bond_order": 0.28, "relaxed_force_constant_N_per_m": 149, "ligand's_intrinsic_charge_e": -0.96}, {"ligand": "OtBu", "count": 1, "binds": "bridging", "distances_Å": {"Ba–O": [2.411, 2.759]}, "sum_of_those_bonds'_orders": 0.33, "ligand's_intrinsic_charge_e": -0.93}, {"ligand": "OtBu", "count": 1, "binds": "bridging", "distances_Å": {"Ba–O": [2.432, 2.647]}, "sum_of_those_bonds'_orders": 0.35, "ligand's_intrinsic_charge_e": -0.93}, {"ligand": "OtBu", "count": 1, "binds": "bridging", "distances_Å": {"Ba–O": [2.396, 2.649]}, "sum_of_those_bonds'_orders": 0.37, "ligand's_intrinsic_charge_e": -0.93}], "angles_degrees": {"O–Ba–O": [72, 73, 107, 129, 158]}, "distance_between_the_centres_Å": 3.535, "bond_order_between_the_centres": 0.0, "centre's_charge_e": {"intrinsic": 1.87, "Bader": 1.62}, "dipole_moment_D": 8.29, "highest_filled_level_eV": -5.69, "orbital_gap_eV": 4.63, "zero_point_energy_kJ_per_mol": 1304.9, "entropy_at_298_K_J_per_mol_K": 858, "strongest_harmonic_infrared_bands_[cm⁻¹,km/mol]": [[993, 309], [1026, 197], [1229, 424], [1250, 303], [3115, 573]], "atoms_Å": "Ba 0.000 0.000 0.000; C 0.000 -1.868 4.068; C 0.973 -2.052 2.902; C 1.036 -3.535 2.527; C 2.366 -1.581 3.329; O 0.545 -1.312 1.816; H 0.300 -2.438 4.953; H -0.999 -2.195 3.769; H -0.054 -0.811 4.340; H 0.050 -3.876 2.205; H 1.733 -3.679 1.698; H 1.363 -4.159 3.364; H 3.069 -1.706 2.501; H 2.747 -2.137 4.191; H 2.333 -0.520 3.588; C -2.827 -1.032 -1.808; C -2.428 0.078 -2.785; C -3.594 1.051 -2.946; C -2.108 -0.562 -4.141; O -1.313 0.756 -2.306; H -3.706 -1.586 -2.144; H -2.010 -1.751 -1.694; H -3.070 -0.602 -0.831; H -3.822 1.516 -1.985; H -4.497 0.558 -3.317; H -3.321 1.846 -3.644; H -2.953 -1.121 -4.552; H -1.267 -1.255 -4.038; H -1.850 0.214 -4.871; Ba 0.883 1.078 -3.249; C 2.391 3.991 -0.205; C 2.545 2.508 -0.531; C 2.915 1.743 0.742; C 3.672 2.326 -1.554; O 1.349 2.019 -1.055; H 3.307 4.419 0.211; H 1.585 4.128 0.518; H 2.128 4.546 -1.108; H 3.038 0.677 0.533; H 2.134 1.860 1.499; H 3.848 2.102 1.182; H 3.784 1.266 -1.803; H 3.450 2.892 -2.466; H 4.635 2.683 -1.183; C 2.479 -2.519 -3.475; C 1.952 -2.214 -2.073; C 3.112 -2.209 -1.079; C 0.942 -3.287 -1.666; O 1.331 -0.963 -2.078; H 3.206 -1.758 -3.775; H 1.653 -2.518 -4.193; H 2.973 -3.492 -3.530; H 3.834 -1.435 -1.351; H 3.632 -3.170 -1.052; H 2.741 -1.997 -0.073; H 1.379 -4.288 -1.685; H 0.087 -3.272 -2.348; H 0.585 -3.106 -0.648"}}, {"species": "Ba(OtBu)2", "name": "bis(tert-butoxo)barium", "formula": "C8H18BaO2", "spin": "singlet", "starts_relaxed": {"by the learned potential": 32, "by DFT, until clearly higher": 3}, "in_PBE0-D3(BJ)": {"bonds_to_the_centre": [{"ligand": "OtBu", "count": 2, "distances_Å": {"Ba–O": 2.252}, "bond_order": 0.34, "relaxed_force_constant_N_per_m": 175, "ligand's_intrinsic_charge_e": -0.97}], "angles_degrees": {"O–Ba–O": [116]}, "centre's_charge_e": {"intrinsic": 1.95, "Bader": 1.58}, "dipole_moment_D": 5.6, "highest_filled_level_eV": -6.25, "orbital_gap_eV": 5.1, "zero_point_energy_kJ_per_mol": 651.4, "entropy_at_298_K_J_per_mol_K": 551, "strongest_harmonic_infrared_bands_[cm⁻¹,km/mol]": [[1015, 288], [1232, 292], [1251, 224], [3031, 154], [3117, 447]], "atoms_Å": "Ba 0.000 0.000 0.000; C 2.935 -2.997 1.434; C 1.422 -2.897 1.627; C 1.116 -2.578 3.091; C 0.772 -4.227 1.246; O 0.919 -1.887 0.815; H 3.376 -3.786 2.049; H 3.407 -2.049 1.701; H 3.162 -3.209 0.386; H 1.496 -3.348 3.768; H 0.036 -2.497 3.235; H 1.568 -1.623 3.366; H -0.310 -4.161 1.377; H 1.144 -5.054 1.856; H 0.976 -4.452 0.197; C 0.233 2.213 3.608; C -0.980 2.220 2.678; C -2.163 1.555 3.383; C -1.343 3.661 2.321; O -0.680 1.518 1.517; H 0.042 2.755 4.538; H 0.502 1.184 3.858; H 1.086 2.678 3.108; H -3.031 1.543 2.720; H -2.439 2.078 4.302; H -1.910 0.523 3.637; H -0.505 4.138 1.809; H -2.204 3.671 1.650; H -1.588 4.253 3.207"}}], "notes_on_the_results": {"remarks": ["The dimer is bridged by 3 OtBu."]}, "run_times": ["search over shapes, conformers and spins, with the learned potential OrbMol-v2, 2 runs (29 to 58 atoms): 131 to 1,635 s each on 4 vCPUs (AMD EPYC).", "PBE0-D3(BJ) relaxations and vibrations, in the DFT code (58 atoms): 2,546 s on 32 vCPUs (Intel Xeon).", "single points in four functionals, with PBE0's charges and bond orders, in the DFT code (58 atoms): 627 s on 32 vCPUs (AMD EPYC).", "PBE0-D3(BJ) relaxations and vibrations, in the DFT code (29 atoms): 506 s on 16 vCPUs (AMD EPYC).", "single points in four functionals, with PBE0's charges and bond orders, in the DFT code (29 atoms): 183 s on 16 vCPUs (AMD EPYC).", "PBE0 single points without and with spin–orbit coupling, in the DFT code (58 atoms): 46 s on 32 vCPUs (AMD EPYC).", "PBE0 single points without and with spin–orbit coupling, in the DFT code (29 atoms): 25 s on 8 vCPUs (Intel Xeon)."]}